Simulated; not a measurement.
{"formula": "La5Pd", "space_group": "Cmmm", "property": "plasma frequency and Fermi velocity", "method": {"name": "r²SCAN", "program": "The DFT code and BoltzTraP2 26.3.1", "known_error": "In our tests on 28 metals, its plasma frequencies missed the measured ones by 13% in the median and were mostly too high, most of all in the magnets Fe and FeSn, at 1.7 and 2.6 times the measured."}, "notes": ["BoltzTraP2 interpolated the bands from 3248 irreducible k-points. The sums over the Fermi surface are at 300 K, without spin–orbit coupling. The plasma frequency is Drude's, unscreened. All electrons are taken to have one mean free path λ, which isn't calculated. Correlations that make electrons heavier are left out."], "values": {"plasma_frequency_eV": 3.27, "rms_fermi_velocity_1e5_m_per_s": 3.35, "resistivity_times_mean_free_path_1e-16_ohm_m2": 16.7, "lowest_plasma_frequency_eV": 3.02, "highest_plasma_frequency_eV": 3.59, "resistivity_times_mean_free_path_along_best_axis_1e-16_ohm_m2": 14.0, "resistivity_times_mean_free_path_along_worst_axis_1e-16_ohm_m2": 19.7}, "structure": {"cell": {"a": 5.859, "b": 17.683, "c": 3.871}, "sites": [["La", "2a", 0, 0, 0], ["La", "4i", 0, 0.3731, 0], ["La", "4j", 0, 0.1857, 0.5], ["Pd", "2c", 0.5, 0, 0.5]], "relaxed_in": "r²SCAN", "starting_structure": "a calculated one from the Alexandria database"}, "ground_state": {"method": "r²SCAN", "program": "dft", "energy_above_hull_meV_per_atom": 68, "magnetic_order": "none"}, "notes_on_the_results": {"notes": ["The plasma frequency is 3.59 eV along a, 3.17 along c and 3.02 along b, with a root mean square of 3.27. On their own k-mesh, these sums have 1.22 states per eV and atom at the Fermi level.", "The resistivity times λ is 14.0 × 10⁻¹⁶ Ω m² along a, 17.4 along c and 19.7 along b, with a harmonic mean of 16.7."]}, "run_times": {"this_property": ["r²SCAN single point with band energies (6 atoms, 240 k-points, bands at 70 k-points): 14 s on 4 vCPUs (AMD EPYC).", "r²SCAN single point with band energies, 9 runs (6 atoms, 240 k-points): from 7 s (bands at 190 k-points) to 25 s (bands at 1,624 k-points) on 16 vCPUs, summing to 2.1 min.", "BoltzTraP2, band interpolation and Boltzmann transport, 4 runs (6 atoms): from 2 s (6 bands, 70 irreducible k-points) to 8 s (7 bands, 1,210 irreducible k-points) on 4 vCPUs (Intel Xeon), summing to 15 s.", "BoltzTraP2, band interpolation and Boltzmann transport (6 atoms, 7 bands, 3,248 irreducible k-points): 32 s on 32 vCPUs (AMD EPYC).", "Together these used 52 vCPU-minutes."]}}